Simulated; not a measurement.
{"step": "Al(N(CH3)2)2(acac)* → Al(N(CH3)2)(acac)* + N(CH3)2*", "abbreviations": {"acac": "acetylacetonate, C5H7O2"}, "face": "Al₃Sc(111)", "about": "Part of a network of reactions for the thermal atomic layer deposition of Al3Sc on itself. The slab was cut from the crystal at rev-vdW-DF2's lattice (a = 4.094 Å), and is 7.3 Å thick, with its lowest 50% of atoms held and Al and Sc outermost. In rev-vdW-DF2 it had the lowest surface energy of 9 endings of 5 low-index faces that aren't polar, each in its smallest cell, at chemical potentials midway between those of the film's equilibria with its two neighbouring solids. In rev-vdW-DF2's tests of this slab with Cl, CO and an adatom, a finer k-mesh than the energies' moved an energy of adsorption by up to 0.03 eV (2.3%), a wider cell (where the site was the same) by 0.04 eV (2.8%), and more held layers by 0.11 eV (7.6%), where the percentages are of those energies' mean size.", "method": "Plane-wave PAW DFT in our DFT code. rev-vdW-DF2 made the structures and vibrations, from starts that learned potentials proposed, and r²SCAN+rVV10, optB88-vdW and RPBE are single points on those structures. optB88-vdW is close kin to rev-vdW-DF2, so their agreement shows little, and RPBE has no dispersion, so it binds large fragments too weakly. A star marks what is adsorbed. Each fragment is alone in its cell on a clean face, where a film that grows is crowded and rough. Energies are electronic, with no zero-point energy unless they say so. The slab is Al84Sc28, with its lowest 56 atoms held, in a cell of 2.03 nm² by 27.5 Å, with a dipole correction. Its k-mesh is 2×2 shifted for structures and 2×2 shifted for energies, which are extrapolated from a Gaussian smearing of 0.2 eV. Each energy had a search for lower electronic states. rev-vdW-DF2's also tested for a magnet, and the other methods have spin only where it found one. Wavenumbers are with the slab held still, so by the reduced mass the stretch of a bond to one of its atoms is too low, by up to about half where that atom is much the lighter. Reactants and products are each at their lowest found, and apart, from runs that aren't among those timed here. Free molecules and solids were relaxed in rev-vdW-DF2 too, in cells and meshes of their own, and each method has one cutoff for them and the slab. Atoms count as bonded within 1.22 times the sum of their covalent radii plus 0.1 Å, and hollows of different stacking aren't told apart.", "search": "The learned potential PET-MAD began 18 scans and 40 guesses with the bonds half made, and refined the lowest, which it also tried at 24 other places. Another learned potential climbed from 32 copies of the lowest tops. DFT tried 2 of the lowest paths, and a lower one may exist. Moves between sites and conformers are taken to be faster than the step. One calculator jumped between all these structures, which is the likely cause of any warning on its trajectory's energy.", "known_errors": ["Against 15 barriers of small molecules on Ru, Rh, Ir and NiAl, derived from measurements (three are those of functionals that match molecular beams, one of them RPBE), the mean absolute error was 0.41 eV (46% of the mean size) in rev-vdW-DF2, 0.50 (55%) in r²SCAN+rVV10, 0.35 (39%) in optB88-vdW and 0.16 (18%) in RPBE. On average rev-vdW-DF2 put the 7 from the gas 0.56 eV (77%) too low, the 5 splittings on the surface 0.29 eV (31%) too low and the 3 recombinations 0.28 eV (22%) too high. In rev-vdW-DF2, 29 differences between them of over 0.2 eV (0.87 on average) were 58% off, and 86% had the right sign. So rev-vdW-DF2 missed our pass mark (0.2 eV and 25%, with differences under 50% off and 85% right in sign). RPBE met it. Trends between faces are barely tested. No measured case had a halogen, a precursor or a large ligand, or was on Mo or a silicide.", "In all 26 whole reactions that were checked against tabulated enthalpies (of metal halides, carbonyls and RuO₄), all four methods put the way from the gaseous precursor to the film too far uphill, by a mean 1.6 to 1.9 eV a molecule (47% to 57% of the mean size). Their spread doesn't show this error, and how it's shared among the steps is unknown.", "A random 162 steps were searched again on PET-MAD alone, about three times as hard and from another seed. In rev-vdW-DF2 its top was over 0.1 eV lower (about 14% of a typical barrier) in 24, and that much higher in 11. Only 10 of the lower ones were converged saddles that lead to the products, and those were at most 0.5 eV lower.", "As a test of the program alone, VASP made r²SCAN+rVV10 single points on the same structures for 1099 steps of smaller fragments without spin. Its barriers differed from our DFT code's by a mean 0.004 eV (0.6% of their mean size), and by at most 0.03."], "outcome": "The top is a saddle that was converged on DFT's forces, with a negative curvature along its mode. DFT relaxations from its two sides gave the structures before and after it. Those could stop at 0.05 eV/Å, so either may be a shelf and no true minimum.", "top_above_the_reactants_eV": {"r²SCAN+rVV10": 0.95, "optB88-vdW": 0.92, "RPBE": 0.35}, "top_above_the_free_molecule_eV": {"r²SCAN+rVV10": -1.22, "optB88-vdW": -1.23, "RPBE": 0.89, "signs": "differ, but only by RPBE's"}, "reaction_energy_eV": {"rev-vdW-DF2": -0.08, "r²SCAN+rVV10": 0.0, "optB88-vdW": -0.02, "RPBE": -0.59, "range": "0.59 eV, 342% of their mean size (0.08 eV without RPBE)", "signs": "too near zero to tell"}, "rates": {"about": "By transition-state theory, at kT/h over the highest in free energy of the top and the two sides, with no tunnelling, diffusion or count of equivalent paths. Where two fragments meet, a constant is per site, and is to be multiplied by both coverages. The adsorbate's atoms vibrate harmonically on a rigid slab, with imaginary modes and those under 50 cm⁻¹ raised to that, which understates the entropy of what is loosely bound.", "°C": [200, 300, 400], "forward": {"rev-vdW-DF2_zero_point_change_to_the_top_eV": 0.02, "rev-vdW-DF2_prefactor_over_the_top_at_300_°C_per_s": "2.0e+13", "log10_rate_constant_per_s": {"rev-vdW-DF2": [3.8, 5.5, 6.7], "r²SCAN+rVV10": [2.9, 4.8, 6.1], "optB88-vdW": [3.2, 5.0, 6.3], "RPBE": [9.4, 10.1, 10.6], "range": [6.5, 5.3, 4.5], "range_without_RPBE": [0.9, 0.7, 0.6]}}, "backward": {"rev-vdW-DF2_zero_point_change_to_the_top_eV": -0.01, "rev-vdW-DF2_prefactor_over_the_top_at_300_°C_per_s": "4.4e+12", "log10_rate_constant_per_s": {"rev-vdW-DF2": [2.7, 4.4, 5.7], "r²SCAN+rVV10": [2.6, 4.4, 5.6], "optB88-vdW": [2.7, 4.4, 5.7], "RPBE": [2.8, 4.5, 5.7], "range": [0.2, 0.1, 0.1], "range_without_RPBE": [0.1, 0.0, 0.1]}}, "from_the_gas": {"about": "Of an ideal gas that is trapped at every collision, and then either leaves or takes this step, on 15 sites a nm².", "collisions_per_site_and_s_at_10_Pa": [5500.0, 5000.0, 4600.0], "log10_chance_per_collision": {"rev-vdW-DF2": [0.0, 0.0, 0.0], "r²SCAN+rVV10": [0.0, 0.0, 0.0], "optB88-vdW": [0.0, 0.0, 0.0], "RPBE": [-17.2, -15.5, -14.2], "range": [17.2, 15.5, 14.2], "range_without_RPBE": [0.0, 0.0, 0.0]}}}, "in_rev-vdW-DF2": {"apart": {"Al(N(CH3)2)2(acac)*": "C to 1 Sc; H to 1 Sc; C to 1 Al and 1 Sc; O to 1 Al (×2); C to 1 Al; N to 1 Sc", "Al(N(CH3)2)(acac)*": "Al to 1 Al and 1 Sc; N to 1 Sc", "N(CH3)2*": "N to 1 Al and 1 Sc"}, "along_the_path": {"before": {"eV_against_the_top_on_the_structures_mesh": -0.66, "parting_Al1–N20_Å": 1.9, "bonded": "Al to 1 Al and 1 Sc; N to 1 Al; N to 1 Sc"}, "top": {"eV_against_the_top_on_the_structures_mesh": 0.0, "parting_Al1–N20_Å": 2.6, "bonded": "Al to 2 Al and 1 Sc; C to 1 Sc; N to 1 Al and 1 Sc; N to 1 Sc"}, "after": {"eV_against_the_top_on_the_structures_mesh": -0.65, "parting_Al1–N20_Å": 4.63, "bonded": "Al to 2 Al and 1 Sc; C to 1 Sc; N to 1 Al and 1 Sc; N to 1 Sc"}}, "at_the_top": {"bonds_to_the_slab_Å": {"Al1–Al(s)": [2.62, 3.14], "Al1–Sc(s)": [2.92], "C16–Sc(s)": [2.73], "N20–Al(s)": [2.1], "N20–Sc(s)": [2.42], "N29–Sc(s)": [2.37]}, "own_bonds_Å": {"C2–C6": 1.5, "Al1–O7": 1.84, "C6–O7": 1.3, "C6–C8": 1.4, "C8–C10": 1.4, "C10–C11": 1.49, "Al1–O15": 1.83, "C10–O15": 1.3, "C16–N20": 1.47, "N20–C21": 1.48, "Al1–N29": 1.9, "C25–N29": 1.47, "N29–C30": 1.47}, "bader_charge_e": -0.94, "bader_charges_e": {"Al1": 1.76, "C2": 0.02, "C6": 0.72, "O7": -1.29, "C8": -0.05, "C10": 0.71, "C11": 0.01, "O15": -1.33, "C16": 0.27, "N20": -1.36, "C21": 0.27, "C25": 0.3, "N29": -1.38, "C30": 0.3}, "work_function_eV": {"clean": 4.43, "with_it": 3.31}, "d_band_centre_of_the_bonded_atoms_when_clean_eV": 1.96, "largest_move_of_a_slab_atom_Å": 0.31, "wavenumbers_cm-1": "48i 23 40 53 63 76 93 93 109 123 146 159 169 171 175 184 198 214 226 230 261 266 274 282 292 299 346 350 366 410 437 490 492 527 549 593 636 672 784 862 900 930 935 998 1005 1007 1011 1012 1025 1073 1074 1090 1094 1109 1124 1168 1169 1204 1281 1341 1348 1357 1376 1380 1385 1398 1405 1407 1411 1417 1417 1419 1427 1430 1432 1433 1446 1468 1481 1520 2625 2841 2857 2873 2900 2902 2903 2907 2937 2945 2961 2964 2973 2977 2982 2996 3049 3054 3119", "structure_Å": "Al1 0.00 0.00 2.36; C2 0.60 -1.02 6.34; H3 1.17 -1.95 6.19; H4 1.34 -0.23 6.54; H5 -0.05 -1.14 7.22; C6 -0.16 -0.69 5.10; O7 0.56 -0.54 4.04; C8 -1.56 -0.56 5.12; H9 -2.08 -0.73 6.06; C10 -2.32 -0.27 3.98; C11 -3.81 -0.23 3.99; H12 -4.23 -0.35 5.00; H13 -4.19 -1.03 3.33; H14 -4.16 0.72 3.56; O15 -1.77 -0.05 2.82; C16 -0.89 -3.17 2.50; H17 -0.72 -3.20 3.59; H18 -1.04 -4.25 2.21; H19 -1.84 -2.66 2.30; N20 0.24 -2.53 1.82; C21 1.48 -2.90 2.54; H22 1.70 -3.98 2.46; H23 1.40 -2.64 3.61; H24 2.34 -2.35 2.13; C25 1.98 1.93 3.07; H26 2.69 1.17 2.72; H27 2.42 2.93 2.84; H28 1.88 1.84 4.17; N29 0.68 1.78 2.40; C30 -0.25 2.74 3.01; H31 -1.27 2.63 2.59; H32 -0.31 2.60 4.11; H33 0.08 3.78 2.81; Sc(s) 0.83 1.56 0.04; Al(s) 0.30 -1.31 0.11; Al(s) -1.92 0.57 -0.06; Sc(s) -0.22 -4.07 0.00"}}, "notes": ["Whatever has over nine atoms other than H is in a wider cell than the rest. Each energy is taken against its own cell's clean slab.", "In RPBE the reactant lies above the free molecule at this structure, so that method's rates here mean little.", "No barrier was sought between the gas and its adsorbed state."], "run_times": ["a search for a fragment's poses with the learned potential PET-MAD (145 atoms): 1,314 s on 16 vCPUs (Intel Xeon).", "a search for a step's saddles with the learned potential PET-MAD (145 atoms): 2,898 s on 16 vCPUs (AMD EPYC).", "rev-vdW-DF2 search for a saddle and its ends in our DFT code, with the learned potential PET-MAD choosing the steps, 2 runs (145 atoms): 267 to 1,328 s each on 16 vCPUs (AMD EPYC).", "rev-vdW-DF2 relaxation of a slab in our DFT code (112 atoms): 53 s on 16 vCPUs (AMD EPYC).", "rev-vdW-DF2 single point on a slab in our DFT code, with a search for lower electronic states, 3 runs (112 to 145 atoms): 47 to 405 s each on 16 vCPUs (AMD EPYC, Intel Xeon).", "r²SCAN+rVV10 single point on a slab in our DFT code, with a search for lower electronic states, 2 runs (112 to 145 atoms): 130 to 153 s each on 16 vCPUs (AMD EPYC).", "optB88-vdW single point on a slab in our DFT code, with a search for lower electronic states, 2 runs (112 to 145 atoms): 37 to 140 s each on 16 vCPUs (AMD EPYC, Intel Xeon).", "RPBE single point on a slab in our DFT code, with a search for lower electronic states, 2 runs (112 to 145 atoms): 37 to 40 s each on 16 vCPUs (AMD EPYC).", "searches for saddles and their ends with a learned potential, and not DFT (145 atoms): 36 s on one shared H100.", "rev-vdW-DF2 force constants of an adsorbate by finite differences in our DFT code, 6 runs (145 atoms): 799 to 3,145 s each on 16 vCPUs (AMD EPYC, Intel Xeon)."]}